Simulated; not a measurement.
{"material": "amorphous SiO₂/largely crystalline HfO₂ with an oxide layer of 75% Dy and 25% Sc", "family": "dipole layers between amorphous silica and largely crystalline hafnia", "design": {"dopant": "Sc", "codopant": "Dy", "share": 75}, "added_cations_1e14_per_cm2": {"Dy": 5.44, "Sc": 1.81}, "method": "Learned potentials made this structure. NEP89 quenched the two films, and PET-MAD relaxed them, and then, with every mass set to 25 u, melted the middle of the stack at 5000 K, held it at 3200 K for 4.5 ps, cooled it to 1400 K in 9 ps and then to 100 K, and relaxed it. r²SCAN in our DFT code at 500 eV (PAW, Γ point, dipole correction) then relaxed it for up to 12 steps, towards 0.12 eV/Å. Atoms tagged 0 stayed where the potentials put them, and those tagged 2 moved as one body. The undoped stacks' and crystalline oxides' values were calculated beforehand in our DFT code, with the same PAW files. A threshold shift is the vacuum step of a blank, which is the same stack with a layer of HfO₂, less this stack's. The learned potential is poor for open 4f shells, so it melted Y in place of Dy, and only the DFT relaxation tells the two apart. There Dy is trivalent, with its 4f electrons held in the core, so their levels are left out of the gap.", "check_against_measurements": "This method missed its check: for six elements, differences between mean shifts were 0.32 V off, where 0.25 was allowed and predicting no change gives 0.44. That supports a large change's direction, and not its size. The other quantities are unchecked. Measured with Dy alone, in other stacks: about −0.25 V from a 1 nm cap, of which an unknown share reached the interface (Van Elshocht et al., Journal of Vacuum Science and Technology B 27, 209, 2009). Measured with Sc alone, in other stacks: −0.05 V for a whole film of its oxide, with fixed charge taken out (Adachi et al., ECS Transactions 11(4), 157, 2007).", "limits": "There is no silicon channel, gate metal or fixed charge, and the layer was put at the interface by hand. The potentials have no explicit long-range electrostatics. PET-MAD's energies favour large dipoles more than r²SCAN's do, so it probably exaggerates differences between layers. The slab's free faces can set its gap. The melt's height is fixed by an assumed volume for each oxide, which the added thickness mostly repeats.", "note": "This is one small glass. Its step scatters from glass to glass by 0.6 to 1.2 V, depending on the layer, so only the mean of many is a prediction. A state's shares are as our DFT code divides it among the atoms, and another division would give other shares.", "caution": "Some of these results are doubtful; see the notes after them.", "zero_of_the_shifts": "The blank only adds HfO₂ to HfO₂, which should shift nothing, yet its vacuum step lies 0.26 ± 0.05 V from that of the stack with no layer, for an unknown cause. So the zero of these shifts is unsure by about that much, and those from the blank were mostly more negative than the measured ones.", "threshold_shift_of_all_cells_V": {"mean": -0.432, "standard_error": 0.078, "cells": 127, "mean_from_the_stack_with_no_layer": -0.169}, "r2SCAN": {"vacuum_step_hafnia_less_silica_eV": -0.858, "slab_gap_eV": 4.597, "highest_filled_state_shares": {"Si": 0.01, "O": 0.95, "Hf": 0.01, "Dy": 0.02, "Sc": 0.0}, "lowest_empty_state_shares": {"Si": 0.0, "O": 0.4, "Hf": 0.59, "Dy": 0.0, "Sc": 0.0}, "threshold_shift_V": -1.117, "largest_force_left_eV_per_angstrom": 0.126, "dopants": {"Dy": {"effective_coordination_number": 5.38, "oxygen_bond_angstrom": 2.289, "share_of_its_oxygens_on_Si": 0.77, "share_of_its_oxygens_on_Hf": 0.31}, "Sc": {"effective_coordination_number": 5.09, "oxygen_bond_angstrom": 2.083, "share_of_its_oxygens_on_Si": 0.45, "share_of_its_oxygens_on_Hf": 0.64}}, "Si_O_Si_bridges": 38, "oxygens_on_one_Si": 20, "O_O_bonds": 0}, "structure_from_the_learned_potentials": {"cell_angstrom": [10.5, 10.5, 29.0], "elements": "Si Si O O O Si O Si Si O O Si O O Si O O O O O O Si O O Si Si Si Si O O O Si O O O O Si O Si O O O O O Si O O O Si O O Si O Si O O Si O O O Si O Si O O O O O Si O Si O O O O Hf O Hf O Hf O O Hf O Hf Hf O O Hf O O O Hf O Hf O Hf O O O Hf O Hf O Hf Hf O Hf O O O O O O O O O O O O Hf O O O O Hf Hf O O Hf O O O Hf Hf Hf O Hf O O Hf O O O O Dy Dy Dy O Sc Dy O Sc Dy O O O O O O O Dy O O", "tags": "01101100010001111011011010111101100111011111110010010011101000001100010021211111222212222112121221111122111221211121212122121212122221222111221111111111111111111111", "positions_angstrom": [[5.265, 9.789, 6.184], [7.541, 5.781, 9.246], [4.531, 6.553, 12.055], [4.364, 3.748, 6.589], [8.617, 5.302, 10.354], [3.24, 6.165, 12.959], [2.082, 4.79, 7.24], [4.171, 7.804, 8.197], [0.012, 1.104, 6.911], [4.868, 9.965, 11.52], [4.382, 6.175, 7.917], [0.307, 8.926, 5.919], [2.952, 1.602, 7.394], [10.331, 3.632, 11.424], [9.443, 8.726, 11.233], [7.331, 7.543, 18.418], [6.101, 3.041, 11.004], [5.263, 8.869, 7.562], [0.064, 3.524, 14.245], [9.348, 3.955, 16.536], [6.665, 4.502, 8.71], [6.043, 3.893, 14.923], [1.802, 2.932, 9.141], [0.81, 10.486, 6.023], [0.213, 4.303, 15.672], [8.231, 9.89, 6.156], [1.244, 0.264, 13.444], [5.461, 2.458, 12.399], [2.702, 4.724, 12.658], [0.102, 1.135, 12.675], [0.596, 0.721, 8.409], [6.978, 8.555, 15.542], [0.738, 6.013, 10.575], [3.448, 6.298, 5.548], [4.139, 8.991, 5.258], [0.601, 8.814, 10.944], [3.554, 0.336, 11.404], [10.43, 5.898, 15.42], [2.056, 1.378, 8.727], [8.441, 9.763, 11.857], [8.988, 8.224, 9.761], [3.946, 1.866, 12.016], [6.426, 6.65, 10.095], [1.906, 1.405, 14.425], [10.156, 4.781, 10.315], [5.165, 3.543, 13.591], [1.498, 8.148, 5.128], [10.365, 4.466, 8.716], [0.742, 7.29, 11.549], [6.758, 9.815, 5.498], [2.825, 8.132, 7.339], [5.598, 3.64, 9.574], [8.307, 6.558, 8.009], [2.994, 7.885, 5.731], [4.056, 7.649, 9.8], [2.858, 0.614, 9.927], [4.863, 6.361, 10.473], [8.932, 0.849, 6.548], [2.401, 10.281, 12.41], [9.318, 9.075, 5.23], [3.603, 5.219, 6.809], [0.397, 2.699, 6.8], [4.455, 2.186, 7.196], [5.073, 0.924, 6.358], [4.508, 4.789, 10.074], [1.952, 7.226, 12.627], [5.297, 2.321, 8.594], [10.45, 8.149, 7.338], [1.056, 3.74, 7.909], [6.924, 7.814, 14.122], [9.045, 8.014, 8.167], [8.076, 9.159, 7.589], [2.128, 5.703, 23.812], [3.325, 6.532, 14.525], [9.123, 5.703, 23.808], [9.071, 8.583, 18.411], [7.317, 10.149, 18.028], [3.906, 5.972, 19.766], [2.438, 7.991, 16.48], [7.396, 0.822, 19.74], [9.116, 2.893, 23.868], [2.122, 0.452, 23.818], [0.374, 1.744, 23.446], [0.378, 0.491, 21.862], [9.163, 3.475, 18.566], [9.13, 9.582, 22.348], [9.128, 0.454, 23.82], [0.373, 3.217, 22.06], [3.875, 6.992, 23.444], [1.576, 3.756, 16.36], [5.597, 7.16, 20.118], [5.625, 8.142, 23.871], [7.342, 6.042, 19.792], [5.621, 0.452, 23.804], [2.153, 8.589, 18.394], [7.383, 0.485, 21.862], [2.126, 4.33, 22.341], [8.993, 4.633, 20.232], [2.294, 4.595, 20.164], [3.923, 4.842, 17.993], [5.576, 3.376, 18.318], [5.71, 9.916, 20.206], [9.12, 4.328, 22.342], [7.361, 5.739, 21.862], [0.371, 6.167, 19.804], [3.824, 0.844, 19.701], [0.338, 2.171, 18.075], [5.618, 4.332, 22.345], [2.128, 2.894, 23.869], [9.112, 7.172, 19.995], [2.125, 8.145, 23.87], [5.616, 4.581, 20.074], [2.03, 9.886, 20.146], [3.869, 9.932, 18.287], [7.38, 8.463, 22.059], [9.16, 1.906, 19.971], [5.62, 5.7, 23.823], [9.123, 9.86, 20.056], [3.863, 0.483, 21.857], [7.456, 2.256, 18.14], [5.626, 9.574, 22.341], [5.618, 2.893, 23.869], [2.154, 7.16, 19.9], [3.876, 8.459, 22.051], [0.438, 10.069, 17.93], [3.87, 1.743, 23.438], [2.117, 3.48, 18.395], [3.872, 3.207, 22.044], [6.703, 10.124, 15.165], [7.374, 6.992, 23.446], [0.378, 8.463, 22.049], [0.38, 5.74, 21.857], [7.368, 3.213, 22.05], [0.39, 0.755, 19.685], [0.378, 6.996, 23.44], [2.127, 9.58, 22.343], [3.879, 5.736, 21.86], [5.6, 8.634, 18.615], [6.637, 1.48, 12.961], [2.07, 1.93, 19.866], [7.371, 1.746, 23.44], [9.13, 8.142, 23.872], [5.691, 8.09, 16.486], [7.415, 4.85, 18.084], [0.374, 4.713, 18.5], [8.07, 5.739, 15.956], [6.554, 9.669, 12.847], [1.196, 7.585, 14.86], [7.601, 4.044, 14.438], [7.273, 1.137, 16.354], [0.49, 1.058, 16.121], [5.732, 5.318, 15.664], [4.207, 6.65, 16.339], [1.59, 2.998, 12.704], [0.293, 7.546, 18.199], [8.966, 1.343, 15.376], [9.757, 7.418, 12.282], [3.993, 7.399, 18.276], [0.676, 9.671, 14.496], [3.83, 2.297, 18.136], [5.629, 1.918, 19.806], [8.847, 2.384, 13.356], [8.425, 8.16, 16.269], [5.931, 2.764, 16.13]]}, "structure_after_r2SCAN": {"cell_angstrom": [10.5, 10.5, 29.0], "elements": "Si Si O O O Si O Si Si O O Si O O Si O O O O O O Si O O Si Si Si Si O O O Si O O O O Si O Si O O O O O Si O O O Si O O Si O Si O O Si O O O Si O Si O O O O O Si O Si O O O O Hf O Hf O Hf O O Hf O Hf Hf O O Hf O O O Hf O Hf O Hf O O O Hf O Hf O Hf Hf O Hf O O O O O O O O O O O O Hf O O O O Hf Hf O O Hf O O O Hf Hf Hf O Hf O O Hf O O O O Dy Dy Dy O Sc Dy O Sc Dy O O O O O O O Dy O O", "tags": "01101100010001111011011010111101100111011111110010010011101000001100010021211111222212222112121221111122111221211121212122121212122221222111221111111111111111111111", "positions_angstrom": [[5.265, 9.789, 6.184], [7.535, 5.781, 9.239], [4.581, 6.557, 12.046], [4.364, 3.748, 6.589], [8.609, 5.327, 10.355], [3.255, 6.125, 12.901], [2.082, 4.79, 7.24], [4.171, 7.804, 8.197], [0.012, 1.104, 6.911], [5.231, 9.972, 11.065], [4.382, 6.175, 7.917], [0.307, 8.926, 5.919], [2.952, 1.602, 7.394], [10.298, 3.509, 11.272], [9.686, 8.885, 11.111], [7.86, 7.826, 18.026], [6.32, 3.03, 10.875], [5.263, 8.869, 7.562], [0.411, 3.268, 13.852], [9.751, 3.977, 16.023], [6.665, 4.502, 8.71], [6.376, 3.919, 14.503], [1.807, 2.929, 9.163], [0.81, 10.486, 6.023], [0.598, 4.275, 15.115], [8.231, 9.89, 6.156], [1.669, 0.174, 13.106], [5.666, 2.38, 12.213], [2.74, 4.722, 12.445], [0.568, 0.973, 12.208], [0.596, 0.721, 8.409], [7.5, 8.564, 15.113], [0.721, 5.958, 10.65], [3.448, 6.298, 5.548], [4.139, 8.991, 5.258], [0.814, 8.762, 10.753], [3.851, 0.232, 11.157], [10.77, 5.822, 14.747], [2.056, 1.378, 8.727], [8.779, 10.068, 11.667], [9.047, 8.287, 9.745], [4.184, 1.776, 11.758], [6.42, 6.669, 10.056], [2.348, 1.41, 13.94], [10.129, 4.775, 10.303], [5.33, 3.51, 13.327], [1.498, 8.148, 5.128], [10.365, 4.466, 8.716], [0.824, 7.301, 11.533], [6.758, 9.815, 5.498], [2.825, 8.132, 7.339], [5.63, 3.63, 9.552], [8.307, 6.558, 8.009], [2.994, 7.885, 5.731], [4.032, 7.622, 9.795], [2.924, 0.587, 9.834], [4.872, 6.347, 10.466], [8.932, 0.849, 6.548], [2.859, 10.011, 12.217], [9.318, 9.075, 5.23], [3.603, 5.219, 6.809], [0.397, 2.699, 6.8], [4.455, 2.186, 7.196], [5.073, 0.924, 6.358], [4.535, 4.755, 10.081], [2.023, 7.234, 12.61], [5.297, 2.321, 8.594], [10.45, 8.149, 7.338], [1.056, 3.74, 7.909], [7.375, 7.777, 13.721], [9.045, 8.014, 8.167], [8.076, 9.159, 7.589], [2.621, 5.937, 23.286], [3.379, 6.348, 14.475], [9.617, 5.936, 23.282], [9.626, 8.773, 17.884], [7.816, 10.335, 17.508], [4.387, 6.18, 19.253], [3.049, 8.367, 15.987], [7.887, 1.016, 19.226], [9.61, 3.127, 23.342], [2.616, 0.686, 23.292], [0.868, 1.978, 22.92], [0.872, 0.724, 21.336], [9.626, 3.649, 18.063], [9.623, 9.816, 21.822], [9.622, 0.688, 23.294], [0.867, 3.451, 21.534], [4.369, 7.226, 22.918], [1.965, 3.76, 15.83], [6.083, 7.354, 19.616], [6.118, 8.376, 23.345], [7.857, 6.258, 19.264], [6.114, 0.686, 23.278], [2.683, 8.845, 17.881], [7.876, 0.719, 21.336], [2.62, 4.564, 21.815], [9.499, 4.862, 19.704], [2.733, 4.83, 19.631], [4.372, 5.068, 17.468], [6.065, 3.557, 17.82], [6.217, 10.132, 19.699], [9.614, 4.562, 21.816], [7.855, 5.973, 21.336], [0.91, 6.325, 19.247], [4.306, 1.07, 19.196], [0.786, 2.347, 17.614], [6.112, 4.566, 21.819], [2.621, 3.128, 23.343], [9.716, 7.384, 19.419], [2.619, 8.378, 23.344], [6.103, 4.802, 19.55], [2.543, 10.126, 19.631], [4.398, 10.158, 17.792], [7.873, 8.697, 21.533], [9.631, 2.119, 19.498], [6.114, 5.934, 23.297], [9.616, 10.067, 19.542], [4.357, 0.717, 21.331], [7.933, 2.44, 17.651], [6.119, 9.808, 21.815], [6.111, 3.126, 23.343], [2.617, 7.394, 19.369], [4.37, 8.693, 21.525], [0.898, 10.245, 17.453], [4.364, 1.977, 22.912], [2.564, 3.651, 17.871], [4.366, 3.441, 21.517], [7.162, 10.109, 14.736], [7.868, 7.226, 22.92], [0.872, 8.697, 21.523], [0.873, 5.974, 21.331], [7.861, 3.446, 21.524], [0.857, 0.959, 19.188], [0.872, 7.23, 22.914], [2.62, 9.814, 21.817], [4.373, 5.97, 21.334], [6.097, 8.819, 18.134], [6.827, 1.4, 12.76], [2.539, 2.155, 19.362], [7.864, 1.98, 22.914], [9.624, 8.376, 23.346], [6.251, 8.096, 16.082], [7.9, 5.074, 17.55], [0.844, 4.901, 17.91], [8.467, 5.737, 15.324], [6.839, 9.642, 12.498], [1.354, 7.727, 14.947], [7.904, 3.975, 13.92], [7.658, 1.21, 15.884], [0.879, 1.309, 15.599], [6.144, 5.376, 15.19], [4.656, 6.737, 15.943], [1.862, 2.889, 12.197], [0.84, 7.683, 17.453], [9.328, 1.333, 14.922], [9.863, 7.629, 12.221], [4.467, 7.615, 17.81], [0.999, 9.753, 14.247], [4.301, 2.517, 17.659], [6.116, 2.129, 19.307], [9.161, 2.175, 12.845], [8.978, 8.185, 15.787], [6.309, 2.837, 15.739]]}, "notes_on_the_results": {"known_limit": "Where our DFT code holds a lanthanide's 4f shell in the core, it uses pslibrary's PAW files with an added f projector. That projector was set by agreement with VASP, so a repeat in VASP isn't wholly independent. "}, "run_times": ["melt and quench of 2 cells with the learned potential PET-MAD, 64 runs (164 atoms): 2,870 to 5,125 s each on 4 vCPUs (AMD EPYC).", "r²SCAN relaxation in our DFT code, 128 runs (164 atoms): 122 to 1,159 s each on 16 vCPUs (AMD EPYC, Intel Xeon).", "HSE06 single point in our DFT code, 4 runs (164 atoms): 461 to 818 s each on 16 vCPUs (AMD EPYC, Intel Xeon)."]}